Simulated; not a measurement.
{"formula": "LaCu2ScO2Se2", "space_group": "P4mm", "property": "electronic permittivity and Born charges", "method": {"name": "HSE06 perturbation theory, with the ions held, on the structure from r²SCAN", "program": "dft", "known_error": "In our tests of HSE06 on 19 crystals without moments, the electronic permittivity was typically 2% from the measured one, and at worst 35% too low."}, "notes": ["The indices and the reflectance, at normal incidence, hold well below the gap and above the vibrations, and the polarisability is by Clausius and Mossotti's relation. A single permittivity is a mean over directions, and the single index and the reflectance follow from the mean electronic permittivity. The principal indices are listed lowest first, and the birefringence is their spread.", "Tensors have x along a and y in the plane of a and b, and a Born tensor is that of the atom at its site's listed position, with a row for each direction of the field. An element's sites are numbered in the structure's order.", "The structure's stability wasn't tested in HSE06.", "The remaining notes are on the crystal's structure and ground state.", "r²SCAN binds monovalent Cu in oxides too weakly against divalent Cu and the metal, by about 0.1 eV for each Cu atom in our test against measurement. So it makes Cu₂O unstable against CuO and Cu, though the real one is stable.", "r²SCAN puts Cu's and Ag's filled d levels too high, so such a compound's gap is typically 0.6 to 1.1 eV too narrow, and can close."], "caution": "Some of these results are doubtful; see the notes after them.", "values": {"electronic_permittivity": 7.12, "refractive_index": 2.67, "principal_refractive_indices": [2.547, 2.728, 2.728], "birefringence": 0.181, "reflectance_below_the_gap": 0.207, "electronic_polarisability_Å3_per_formula_unit": 21.2, "electronic_permittivity_tensor": [[7.44, 0, 0], [0, 7.44, 0], [0, 0, 6.49]], "born_charges_e": [{"site": "La", "mean": 4.46, "tensor": [[4.22, 0, 0], [0, 4.22, 0], [0, 0, 4.93]]}, {"site": "Cu", "mean": 0.87, "tensor": [[1.06, 0, 0], [0, 0.89, 0], [0, 0, 0.65]]}, {"site": "Sc", "mean": 4.8, "tensor": [[5.03, 0, 0], [0, 5.03, 0], [0, 0, 4.35]]}, {"site": "O", "mean": -3.2, "tensor": [[-2.89, 0, 0], [0, -3.26, 0], [0, 0, -3.45]]}, {"site": "Se1", "mean": -2.26, "tensor": [[-2.55, 0, 0], [0, -2.55, 0], [0, 0, -1.68]]}, {"site": "Se2", "mean": -2.34, "tensor": [[-2.49, 0, 0], [0, -2.49, 0], [0, 0, -2.02]]}]}, "structure": {"cell": {"a": 3.876, "c": 8.786}, "sites": [["La", "1a", 0, 0, 0], ["Cu", "2c", 0.5, 0, 0.3699], ["Sc", "1b", 0.5, 0.5, 0.7463], ["O", "2c", 0.5, 0, 0.8433], ["Se", "1a", 0, 0, 0.5428], ["Se", "1b", 0.5, 0.5, 0.1851]], "relaxed_in": "r²SCAN", "starting_structure": "a calculated one from the Open Quantum Materials Database"}, "ground_state": {"method": "r²SCAN", "program": "dft", "energy_above_hull_meV_per_atom": 101, "magnetic_order": "none"}, "notes_on_the_results": {"notes": ["Where the gap without exact exchange is narrow or closed, as it is here, HSE06's electronic permittivity can be far off.", "The remaining notes are on the crystal's structure and ground state.", "In a separate calculation of its elastic constants at 0 K, a strain lowered the structure's energy, so it came out mechanically unstable. These values are for it undistorted."]}, "run_times": {"this_property": ["HSE06 single point (8 atoms, 64 k-points): 17 s on 16 vCPUs (Intel Xeon).", "HSE06 DFPT permittivity and Born charges with their ground state (8 atoms, 64 k-points, further k-points of its own for the field's response): 2.3 min on 16 vCPUs (Intel Xeon).", "Together these used 41 vCPU-minutes."]}}